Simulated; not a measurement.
{"formula": "BaPd2BiSb", "space_group": "P2_1/m", "property": "band gap", "method": {"name": "HSE06, without phonons or spin–orbit coupling, but for the values that name the coupling", "program": "dft", "known_error": "In our tests HSE06 closed several narrow gaps, of up to 0.3 eV, and an optical one of 0.75 eV. A zero can also be false where the real crystal has a lower symmetry."}, "values": {"band_gap_eV": 0.0, "band_gap_with_spin_orbit_eV": 0.0}, "structure": {"cell": {"a": 4.81, "b": 4.785, "c": 10.872, "beta": 90.76}, "sites": [["Ba", "2e", 0.2462, 0.25, 0.2386], ["Pd", "2e", 0.2515, 0.25, 0.6379], ["Pd", "2e", 0.7843, 0.25, 0.0008], ["Bi", "2e", 0.749, 0.25, 0.5004], ["Sb", "2e", 0.2708, 0.25, 0.8831]], "relaxed_in": "r²SCAN+rVV10", "starting_structure": "a calculated one, made by putting other elements into a structure from the Materials Project or the Crystallography Open Database and relaxing it with the learned potential PET-OMat"}, "ground_state": {"method": "r²SCAN+rVV10", "program": "dft", "energy_above_hull_meV_per_atom": 0, "band_gap_eV": 0.0, "band_gap_with_spin_orbit_eV": 0.0, "magnetic_order": "none"}, "notes_on_the_results": {"notes": ["When HSE06 is made self-consistent with spin–orbit coupling, there is still no gap."]}, "run_times": {"this_property": ["HSE06 single point with band energies (10 atoms, 64 k-points, bands at 6 k-points): 35 s on 16 vCPUs (AMD EPYC).", "r²SCAN+SOC single point with band energies (10 atoms, 100 k-points, with a search for the band edges over many further k-points): 23 s on 16 vCPUs (AMD EPYC).", "HSE06+SOC single point with band energies (10 atoms, 64 k-points, bands at 4 k-points): 3.9 min on 32 vCPUs (AMD EPYC).", "r²SCAN single point (10 atoms, 40 k-points): 7 s on 4 vCPUs (AMD EPYC).", "r²SCAN single point (10 atoms, 360 k-points): 9 s on 16 vCPUs (AMD EPYC).", "r²SCAN single point with band energies (10 atoms, 168 k-points, bands at 254 k-points): 15 s on 16 vCPUs (AMD EPYC).", "Together these used 2.4 vCPU-hours."]}}